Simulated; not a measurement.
{"formula": "W2MoTe2Se2S2", "space_group": "P3m1", "property": "band gap under pressure", "method": {"name": "r²SCAN+rVV10, from cells of slightly less and more volume with the shape and atoms relaxed, at 0 K", "program": "dft", "known_error": "In our tests of r²SCAN on nine mostly stiff crystals without moments, the gap's dE/d ln V was on average 1.0 eV from the measured one and its dE/dP 7 meV per GPa, though a soft crystal's error per GPa can be many times that."}, "notes": ["Its molecules, chains or layers are only weakly bound to one another, so the modulus, and any slope per GPa, is rough."], "caution": "Some of these results are doubtful; see the notes after them.", "values": {"gap_slope_with_pressure_meV_per_GPa": 4.9, "gap_slope_with_log_volume_eV": -0.17, "least_direct_gap_slope_with_log_volume_eV": -1.56, "hydrostatic_bulk_modulus_GPa": 34.3}, "structure": {"cell": {"a": 3.325, "c": 20.586}, "sites": [["W", "1a", 0, 0, 0], ["W", "1b", "1/3", "2/3", 0.326], ["Mo", "1a", 0, 0, 0.6335], ["Te", "1b", "1/3", "2/3", 0.0918], ["Te", "1b", "1/3", "2/3", 0.9083], ["Se", "1b", "1/3", "2/3", 0.5533], ["Se", "1b", "1/3", "2/3", 0.7136], ["S", "1a", 0, 0, 0.2524], ["S", "1a", 0, 0, 0.3995]], "relaxed_in": "r²SCAN+rVV10", "starting_structure": "a calculated one from the Alexandria database"}, "ground_state": {"method": "r²SCAN+rVV10", "program": "dft", "energy_above_hull_meV_per_atom": 98, "band_gap_eV": 0.06, "band_gap_with_spin_orbit_eV": 0.0, "magnetic_order": "none"}, "notes_on_the_results": {"notes": ["With 1% less and more volume (steps of 0.01 in ln V), and the shape and atoms relaxed, the pressure changes by +0.37 and −0.32 GPa, which is a bulk modulus of 34.3 GPa. Each 1% of volume changes a by 0.12% and c by 0.76%.", "The r²SCAN+rVV10 gap changes by +2 meV when squeezed and by −1 meV when stretched, so dE/d ln V is −0.17 eV and dE/dP is 4.9 meV per GPa.", "The least direct gap changes by +16 meV when squeezed and by −16 meV when stretched, so its dE/d ln V is −1.56 eV and its dE/dP is 45.5 meV per GPa.", "Its elastic constants didn't settle whether the structure is mechanically stable, and these results are for it with its symmetry kept.", "A slope of under 1 eV in the volume is within the method's error, so even its sign is unsure.", "Spin–orbit coupling closes the gap in r²SCAN+rVV10, so these values, which leave it out, may be far off.", "The remaining notes are on the crystal's structure and ground state.", "Another structure of this formula, one from the Materials Project in space group P3m1 too but with its atoms arranged differently, lies 10 meV per atom below the crystal.", "In r²SCAN+rVV10, a gap as narrow as this crystal's is often half the real one, or less.", "Spin–orbit coupling takes the ground state's density of states at the Fermi level from 0.00 to 0.04 per eV per atom."]}, "run_times": {"this_property": ["r²SCAN+rVV10 relaxation in a fixed cell, 5 runs (9 atoms, 450 k-points): from 15 s (3 steps) to 34 s (6 steps) on 16 vCPUs (Intel Xeon), summing to 2.1 min.", "r²SCAN+rVV10 single point with band energies, 3 runs (9 atoms, 288 k-points, bands at 175 k-points): 24 to 25 s each on 16 vCPUs (Intel Xeon), summing to 73 s.", "Together these used 53 vCPU-minutes."]}}